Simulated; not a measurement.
{"formula": "FePt5", "space_group": "Amm2", "property": "relaxed structure and formation energy", "method": {"name": "r²SCAN", "program": "our DFT code", "known_error": "On magnetic metals in our tests, it missed measured formation enthalpies by 0.08 eV per atom and volumes by 2% on average. Its competing phases and elements may have used any of our builds. Put on one zero, their energies agreed within 0.13 meV per atom in nine of ten, but about one magnetic run in fifty ended in another state."}, "notes": ["A learned potential took the relaxation's first steps, and DFT finished it. No distortion of lower symmetry was looked for, except any that an order of spins or orbitals brings, so the crystal may be unstable against one.", "The values with spin–orbit coupling rest on a further run, with no atom moved and the spins started along c. All the others leave it out. In our tests on six compounds, our DFT code and VASP differed by 0.01 eV per atom on average in the coupling's effect on the formation energy.", "The hull is built from a list of measured and predicted phases of these elements, in the same method. Most of those were relaxed by a learned potential and then loosely by DFT, which in a few left the potential's cell as it was.", "In our tests the cohesive energies of 22 transition metals missed by 0.4 eV per atom on average, and a compound carries its elements' errors in proportion.", "The states at the Fermi level are averaged over about 0.1 eV.", "A label such as Pt1 counts that element's sites, in the structure's order.", "The formation energy is relative to ferromagnetic bcc Fe and fcc Pt.", "r²SCAN puts the magnetic metals Cr, Fe and Co too low in energy beside many of their compounds, so one that has been made can seem unstable, most of all where that element is among its competing phases. In our tests, the formation energies of CoSb, Co₂P, Zr₂Co, HfCo₂, FeGe, FeSi and Cr₃Si lay about 0.1 to 0.2 eV per atom above measured ones, but those of Pt's alloys with Cr or Fe (CrPt₃, FePt, FePt₃ and Fe₃Pt) lay about as far below.", "r²SCAN can give a metal moments that are too large, or that the real one lacks, and can choose the wrong order."], "values": {"formation_energy_eV_per_atom": -0.134, "energy_above_hull_meV_per_atom": 91, "cohesive_energy_eV_per_atom": 5.65, "band_gap_eV": 0.0, "states_at_fermi_level_per_eV_per_atom": 0.84, "unenhanced_sommerfeld_coefficient_mJ_per_K2_per_mol_of_atoms": 1.97, "density_g_per_cm3": 19.05, "volume_Å3_per_atom": 14.98, "magnetic_order": "ferromagnetic", "kind_of_order_is_decided_in_this_method": true, "net_moment_μB_per_formula_unit": 5.19, "formation_energy_with_spin_orbit_eV_per_atom": -0.122, "band_gap_with_spin_orbit_eV": 0.0, "states_at_fermi_level_with_spin_orbit_per_eV_per_atom": 0.84, "dimensions_of_bonding": 3, "is_polar": true, "nearest_neighbours_Å": {"Fe–Pt": 2.64, "Pt–Pt": 2.73}, "neighbours": {"Fe": "10 Pt at 2.64 to 2.80 Å and 2 Fe at 2.75 Å [anticuboctahedron]", "Pt1": "2 Fe at 2.68 Å and 10 Pt at 2.75 to 2.91 Å [anticuboctahedron]", "Pt2": "2 Fe at 2.64 Å and 10 Pt (6 at 2.75, 2 at 2.87 and 2 at 2.91 Å) [anticuboctahedron]", "Pt3": "10 Pt (2 at 2.73, 2 at 2.74 and 6 at 2.75 Å) and 2 Fe at 2.80 Å [anticuboctahedron]", "Pt4": "8 Pt (2 at 2.73, 4 at 2.75 and 2 at 2.77 Å) and 4 Fe at 2.78 Å [anticuboctahedron]", "Pt5": "12 Pt at 2.74 to 2.87 Å [anticuboctahedron]"}, "lowest_mixture_of_other_formulas": [{"formula": "FePt8", "space_group": "I4/mmm", "share_of_atoms": 0.6, "formation_energy_eV_per_atom": -0.168, "structure_is_from": "Alexandria"}, {"formula": "FePt3", "space_group": "Pm-3m", "share_of_atoms": 0.4, "formation_energy_eV_per_atom": -0.297, "structure_is_from": "the Materials Project"}], "energy_above_that_mixture_meV_per_atom": 86}, "structure": {"cell": {"a": 4.589, "b": 2.755, "c": 14.221}, "sites": [["Fe", "2a", 0, 0, 0], ["Pt", "2a", 0, 0, 0.3384], ["Pt", "2a", 0, 0, 0.6581], ["Pt", "2b", 0.5, 0, 0.1129], ["Pt", "2b", 0.5, 0, 0.4475], ["Pt", "2b", 0.5, 0, 0.7799]], "relaxed_in": "r²SCAN", "before_relaxation": {"source": "a calculated one from the Alexandria database", "space_group": "Amm2", "cell": {"a": 4.62, "b": 2.77, "c": 14.351}, "sites": [["Fe", "2a", 0, 0, 0], ["Pt", "2a", 0, 0, 0.3383], ["Pt", "2a", 0, 0, 0.659], ["Pt", "2b", 0.5, 0, 0.1106], ["Pt", "2b", 0.5, 0, 0.4462], ["Pt", "2b", 0.5, 0, 0.778]]}}, "notes_on_the_results": {"notes": ["The crystal lies 91 meV per atom above another structure of this formula, one from OQMD in space group Cmmm. That structure has a formation energy of −0.225 eV per atom and 14.9 Å³ per atom, and is listed with 6 atoms in its primitive cell. On its own mesh of k-points, that structure's gap is zero in r²SCAN."]}, "run_times": {"relaxation_and_ground_state": ["The learned potential PET-OMat, first guess at the structure, which DFT may not use (6 atoms): 9 s on 4 vCPUs (AMD EPYC).", "Our DFT code, r²SCAN single point, 8 runs (6 atoms): from 14 s (135 k-points, spin-polarised) to 65 s (960 k-points, spin-polarised) on 4 vCPUs, summing to 4.9 min.", "Our DFT code, r²SCAN single point, 10 runs (spin-polarised): from 8 s (12 atoms, 240 k-points, light settings) to 76 s (24 atoms, 200 k-points, light settings) on 16 vCPUs, summing to 5.6 min.", "Our DFT code, r²SCAN relaxation, 7 runs (spin-polarised): from 12 s (6 atoms, 450 k-points, 6 steps) to 1.8 min (24 atoms, 240 k-points, 5 steps) on 16 vCPUs (AMD EPYC), summing to 4.3 min.", "Our DFT code, r²SCAN single point with band energies (6 atoms, 960 k-points, bands at 375 k-points, spin-polarised): 34 s on 16 vCPUs (Intel Xeon).", "Our DFT code, r²SCAN single point with density of states (6 atoms, 288 k-points, 2,304-point k-mesh for the density of states, spin-polarised): 29 s on 16 vCPUs (Intel Xeon).", "Our DFT code, r²SCAN+SOC single point with density of states (6 atoms, 288 k-points, 2,304-point k-mesh for the density of states): 42 s on 16 vCPUs (AMD EPYC).", "Together these used 3.4 vCPU-hours."]}}